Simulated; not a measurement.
{"formula": "Ca5Ge3O11", "space_group": "P-1", "property": "point defect", "of": {"defect": "Li on Ca's site", "site": ["Ca", "2i", 0.0747, 0.4506, 0.7536]}, "method": {"name": "DD-RSH-CAM supercell at one k-point, with the atoms held where r²SCAN left them after a search in PBEsol, and corrected for its size", "program": "VASP 6.6.1, with our DFT code for the band gap and the permittivities, and pydefect 0.10.1 for the correction", "known_error": "Four deep acceptors' levels were 0.4 to 1.2 eV deeper than measured."}, "notes": ["This Li has no valence electron left to give once the defect's charge is −1, so at +1 the further holes are on the host's atoms. Only the nearest neighbours are listed, so longer bonds may be left out.", "The remaining notes are on the crystal's structure and ground state.", "The gap in r²SCAN is typically 20 to 30% too narrow, by our tests."], "caution": "Some of these results are doubtful; see the notes after them.", "structure": {"cell": {"a": 6.96, "b": 6.981, "c": 11.019, "alpha": 85.45, "beta": 84.47, "gamma": 77.53}, "sites": [["Ca", "2i", 0.0032, 0.0325, 0.2431], ["Ca", "2i", 0.0747, 0.4506, 0.7536], ["Ca", "2i", 0.2887, 0.7009, 0.0044], ["Ca", "2i", 0.318, 0.6743, 0.4931], ["Ca", "2i", 0.4596, 0.0947, 0.7681], ["Ge", "2i", 0.1939, 0.1828, 0.4636], ["Ge", "2i", 0.2059, 0.2142, 0.0159], ["Ge", "2i", 0.4542, 0.4263, 0.2675], ["O", "2i", 0.0107, 0.6859, 0.8946], ["O", "2i", 0.0251, 0.7118, 0.6051], ["O", "2i", 0.1319, 0.1533, 0.8766], ["O", "2i", 0.1645, 0.1579, 0.621], ["O", "2i", 0.248, 0.5779, 0.2117], ["O", "2i", 0.2834, 0.9664, 0.3873], ["O", "2i", 0.2924, 0.9941, 0.1025], ["O", "2i", 0.3658, 0.3414, 0.4237], ["O", "2i", 0.3742, 0.3612, 0.9633], ["O", "2i", 0.3991, 0.7788, 0.7956], ["O", "2i", 0.4085, 0.4274, 0.6696]], "relaxed_in": "r²SCAN", "starting_structure": "a measured one from the Crystallography Open Database"}, "values": {"host_band_gap_eV": 7.15, "stable_charges": [1, 0, -1], "transition_levels": [{"charges": "+1/0", "above_valence_band_eV": 2.02, "below_conduction_band_eV": 5.13}, {"charges": "0/-1", "above_valence_band_eV": 2.52, "below_conduction_band_eV": 4.63}]}, "ground_state": {"method": "r²SCAN", "program": "our DFT code", "energy_above_hull_meV_per_atom": 10, "magnetic_order": "none"}, "notes_on_the_results": {"notes": ["Charges from +3 to −1 were calculated, in a supercell of 114 atoms whose images lie 10.9 Å apart. There, at one mean-value k-point, away from Γ, VASP relaxed 17 defect structures with PBEsol, and then, with r²SCAN, the best at each charge that the defect held. A relaxation stops, often at its first step in the second functional, once it is predicted to gain under 4 meV more in the first or 8 meV in the second, and that gain is counted. One that runs out of steps may have up to 50 meV left. The size correction (after Kumagai and Oba) uses a static permittivity of 8.8 to 12.8 by axis. Of three sites it is on the one that is lowest at a charge of −1, by 0.20 and 0.63 eV in PBEsol. Its other charges were started only there, and on another site its levels may differ. Of the five sites that Ca has, only three were calculated.", "VASP then ran DD-RSH-CAM on three of the defect's structures and on the perfect cell, with the atoms held. Those are the states that were stable in r²SCAN or might become so, and the hybrid hasn't tested any other charge. The valence-band top is the perfect cell's highest level, moved by r²SCAN's step from its k-point to the true top, and the gap of 7.1 eV is DD-RSH-CAM's by our DFT code. DD-RSH-CAM's share of exact exchange falls from 100% at short range to 32% at long range, which is the inverse of the crystal's electronic permittivity, and is half way between at 0.3 Å.", "As the Fermi level rises through the gap, the defect's charge goes from +1 to 0, then −1. (+1/0) lies 2.02 eV above the valence-band top and 5.13 eV below the conduction-band bottom. (0/−1) lies 2.52 eV above the valence-band top and 4.63 eV below the conduction-band bottom.", "Counting from the valence-band top, the study from r²SCAN's energies, in HSE06's gap of 5.2 eV, has (+1/0) unsettled at 0.40 eV; (0/−1) at 1.44 eV. That puts (0/−1) 3.75 eV below HSE06's conduction-band bottom. That study's energy at a charge of 0 isn't plain r²SCAN's, whose self-interaction tends to spread a carrier. The trapped hole's energy is taken from its orbital, as calculated in the same structure without that carrier.", "At a charge of −1, it has 4 O at 1.93 to 2.35 Å, where Ca had 6 O at 2.29 to 2.54 Å (of which 2 O are now 2.81 to 3.65 Å away), and lies 0.5 Å off the site, and one O atom has moved 0.8 Å away from the defect's site. At a charge of 0, with one unpaired electron and 84% of the atoms' spin on one O, it has 4 O at 1.94 to 2.39 Å, where Ca had 6 O at 2.29 to 2.54 Å (of which 2 O are now 2.78 to 3.62 Å away), and lies 0.5 Å off the site, and one O atom has moved 0.7 Å away from the defect's site. At a charge of +1, it has 6 O at 2.06 to 2.43 Å, where Ca had 6 O at 2.29 to 2.54 Å, and lies 0.4 Å off the site, and one O atom has moved 1.2 Å off its site, and two O have formed a bond of 1.50 Å.", "At a charge of +1, DD-RSH-CAM leaves a force of 1.8 eV/Å, net of any in the perfect cell, on an atom, so that state might gain up to some tenths of an eV by relaxing. With self-interaction taken out, the study in r²SCAN traps a hole 1.44 eV from the valence-band top, at a charge of 0. Methods can differ by half an eV or more on such a carrier, even on one structure.", "In the study in r²SCAN, the last hole at a charge of +1 is bound hardly more deeply, if at all, than one that traps itself in the perfect crystal, which gains 1.06 eV with its self-interaction avoided. So it may belong or pass to the host, and that charge may not be stable. In our tests on nine oxides of Zn, Cd or main-group metals, DD-RSH-CAM's gap was always wider than the measured one, by 0.7 eV on average. So this gap may be too wide, and levels may lie nearer one edge or both than is given."]}, "run_times": {"this_property": ["Our DFT code, r²SCAN DFPT permittivity and Born charges with their ground state (38 atoms, 18 k-points, further k-points of its own for the field's response): 39 s on 16 vCPUs (AMD EPYC).", "Our DFT code, RPA@r²SCAN dielectric matrix at one q-point with its ground state (38 atoms, 2 k-points, 2,167 empty bands, 100 eV screening cutoff): 2.4 min on 16 vCPUs (AMD EPYC).", "Our DFT code, DD-RSH-CAM single point (38 atoms, 12 k-points): 4.5 min on 16 vCPUs (AMD EPYC).", "Our DFT code, DD-RSH-CAM's screened stand-in single point with band energies (38 atoms, 12 k-points, bands at 2 k-points): 5.6 min on 16 vCPUs (AMD EPYC).", "Our DFT code, r²SCAN single point (38 atoms, 18 k-points): 9 s on 16 vCPUs (AMD EPYC).", "Our DFT code, HSE06 single point with band energies (38 atoms, 12 k-points, bands at 2 k-points): 4.3 min on 16 vCPUs (AMD EPYC).", "Our DFT code, r²SCAN single point with band energies (38 atoms, 48 k-points, bands at 4 k-points): 20 s on 16 vCPUs (AMD EPYC).", "Our DFT code, r²SCAN DFPT Γ-point phonons, permittivity and Born charges with their ground state (38 atoms, 18 k-points, further k-points of its own for the field's response): 2.5 min on 16 vCPUs (AMD EPYC).", "pydefect, finite-size charge corrections, 29 runs: 2 to 9 s each on 4 vCPUs, summing to 1.7 min.", "Its runs, timed or not, include those on the perfect crystal, and the semilocal search for the defect's structures."]}}